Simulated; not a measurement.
{"fragment": "BN", "formula": "BN", "face": "Al₃Ti(110)", "about": "Part of a survey of atoms and small clusters of C, B, Si and P, some with N or O, which a precursor or co-reactant might leave in the thermal atomic layer deposition of Al3Ti on itself. The slab was cut from the crystal at rev-vdW-DF2's lattice (a = 3.833, c = 8.610 Å), and is 8.1 Å thick, with its lowest 57% of atoms held and Al outermost. In rev-vdW-DF2 it had the lowest surface energy of 23 endings of 9 low-index faces that aren't polar, each in its smallest cell, at chemical potentials midway between those of the film's equilibria with its two neighbouring solids. In rev-vdW-DF2's tests of this slab with Cl, CO and an adatom, a finer k-mesh than the energies' moved an energy of adsorption by up to 0.03 eV (1.9%), a wider cell (where the site was the same) by 0.007 eV (0.5%), and more held layers by 0.07 eV (4.5%), where the percentages are of those energies' mean size.", "method": "Plane-wave PAW DFT. rev-vdW-DF2 made the structures and vibrations, from starts that learned potentials proposed, and r²SCAN+rVV10, optB88-vdW and RPBE are single points on those structures. optB88-vdW is close kin to rev-vdW-DF2, so their agreement shows little, and RPBE has no dispersion, so it binds large fragments too weakly. A star marks what is adsorbed. Each fragment is alone in its cell on a clean face, where a film that grows is crowded and rough. Energies are electronic, with no zero-point energy unless they say so. The slab is Al66Ti18, with its lowest 48 atoms held, in a cell of 1.40 nm² by 22.5 Å, with a dipole correction. Its k-mesh is 2×2 shifted for structures and 3×3 shifted for energies, which are extrapolated from a Gaussian smearing of 0.2 eV. Each energy had a search for lower electronic states. rev-vdW-DF2's also tested for a magnet, and the other methods have spin only where it found one. Free molecules and solids were relaxed in rev-vdW-DF2 too, in cells and meshes of their own, and each method has one cutoff for them and the slab. Atoms count as bonded within 1.22 times the sum of their covalent radii plus 0.1 Å, and hollows of different stacking aren't told apart. Wavenumbers are with the slab held still, so by the reduced mass the stretch of a bond to one of its atoms is too low, by up to about half where that atom is much the lighter.", "search": "The learned potential PET-MAD relaxed 40 starts, which were made by docking it at random sites. It then tried 16 changes to the lowest. Another learned potential relaxed 48 more starts. DFT relaxed 3 of the proposed structures.", "known_errors": ["Against 9 binding energies of H, O and small molecules on Ru, Rh and Ir, derived from measurements, the mean absolute error was 0.33 eV (29% of the mean size) in rev-vdW-DF2, 0.49 (43%) in r²SCAN+rVV10, 0.33 (29%) in optB88-vdW and 0.29 (25%) in RPBE. In rev-vdW-DF2, all of them were too strong. RPBE's error is mostly that of NH₃ and two alkanes, which it binds too weakly or not at all. In rev-vdW-DF2, 7 differences between them of over 0.2 eV (0.61 on average) were 25% off, and 100% had the right sign. So rev-vdW-DF2 missed our pass mark (0.2 eV and 25%, with differences under 50% off and 85% right in sign). Trends between faces are barely tested. No measured case had a halogen, a precursor or a large ligand, or was on Mo or a compound.", "No measured case had B, Si, P, a bare cluster or a C–C scission, and the error in an energy of formation grows with each atom.", "A random 75 early fragments were searched again, about three times as hard and from another seed. In rev-vdW-DF2 that found a state over 0.1 eV lower (3% of a mean formation energy) in 6 of them, by at most 0.8 eV. The larger ones among them had had about 50 to 65 starts on PET-MAD, where later ones have 112."], "formation_energy_eV": {"reaction": "BH3(g) + NH3(g) → BN* + 3 H2(g)", "rev-vdW-DF2": -1.05, "r²SCAN+rVV10": -0.89, "optB88-vdW": -1.08, "RPBE": -0.41, "range": "0.67 eV, 78% of their mean size (0.19 eV without RPBE)", "signs": "agree"}, "in_rev-vdW-DF2": {"bonded": "B to 2 Al and 1 Ti; N to 2 Al and 1 Ti", "bonds_to_the_slab_Å": {"B1–Ti(s)": [2.22], "B1–Al(s)": [2.23, 2.23], "N2–Al(s)": [1.92, 1.92], "N2–Ti(s)": [2.33]}, "own_bonds_Å": {"B1–N2": 1.42}, "bader_charge_e": -2.62, "bader_charges_e": {"B1": -0.35, "N2": -2.26}, "work_function_eV": {"clean": 4.3, "with_it": 4.37}, "d_band_centre_of_the_bonded_atoms_when_clean_eV": 1.23, "largest_move_of_a_slab_atom_Å": 0.14, "wavenumbers_cm-1": "189 295 407 455 462 1093", "poses_and_their_eV_above_it_on_the_structures_mesh": [["B to 2 Al and 1 Ti; N to 2 Al and 1 Ti", 0.0], ["B to 2 Al and 1 Ti; N to 2 Al", 0.23]], "structure_Å": "B1 0.00 0.00 0.76; N2 0.00 1.42 0.73; Ti(s) 0.00 0.47 -1.41; Al(s) -1.37 -1.63 0.11; Al(s) 1.37 -1.63 0.11; Al(s) 1.42 2.53 0.07; Al(s) -1.42 2.53 0.07"}, "run_times": ["a search for a fragment's poses with the learned potential PET-MAD (86 atoms): 177 s on 16 vCPUs (AMD EPYC).", "relaxations with a learned potential, and not DFT (86 atoms): 2 s on one shared H100.", "rev-vdW-DF2 relaxation of a slab, 4 runs (84 to 86 atoms): 22 to 80 s each on 16 vCPUs (AMD EPYC, Intel Xeon).", "rev-vdW-DF2 single point on a slab, with a search for lower electronic states, 3 runs (84 to 86 atoms): 23 to 363 s each on 16 vCPUs (AMD EPYC, Intel Xeon).", "r²SCAN+rVV10 single point on a slab, with a search for lower electronic states, 2 runs (84 to 86 atoms): 110 to 209 s each on 16 vCPUs (AMD EPYC).", "optB88-vdW single point on a slab, with a search for lower electronic states, 2 runs (84 to 86 atoms): 43 to 49 s each on 16 vCPUs (AMD EPYC).", "RPBE single point on a slab, with a search for lower electronic states, 2 runs (84 to 86 atoms): 31 to 33 s each on 16 vCPUs (AMD EPYC, Intel Xeon).", "rev-vdW-DF2 force constants of an adsorbate by finite differences in the DFT code (86 atoms): 131 s on 16 vCPUs (AMD EPYC)."]}